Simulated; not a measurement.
{"formula": "IO2F", "space_group": "P2_12_12_1", "property": "orbital make-up of the electronic states", "method": {"name": "r²SCAN+rVV10, with Löwdin's projections of the states", "program": "our DFT code", "known_error": "In our tests on 61 crystals, our DFT code and VASP agreed within 0.05 eV on a centre and 1 point on a share nine times in ten, but another choice of orbitals often changes a share by 10 to 60% of itself, and typically moves a centre by 0.1 eV, or by 0.3 for an early metal's d and 0.7 for a metal's p."}, "notes": ["Our DFT code projects the states on free atoms' orbitals, made orthogonal by Löwdin's method, and our own script averages over energy, so counts and shares are approximate.", "A shell's centre is the mean energy of the middle 80% of its filled states, over all its element's atoms, and its marks are the means around their 10% and 90% points. Its count includes its share of the bonds, so a formally empty shell has one too.", "What a shell has below the lowest energy that is counted, as in the 2s bands of N, O and F, is left out, so its count can be short.", "Energies are from the valence-band top, and states are counted down to −12 eV. A shell may have gaps between its marks, so its centre is a mean and needn't be a level. Weight in a distant band can pull a mark far out, and the centre too.", "The shares of the highest filled and the lowest empty state are means over any states that are degenerate with them. Those within 0.3 eV can differ, since a flatter band nearby can outweigh that state.", "The rest of the states lies in shells that aren't named, such as most elements' outer s, or in no orbital, as between the atoms.", "These states are calculated without spin–orbit coupling, which would split I 5p.", "The remaining notes are on the crystal's structure and ground state.", "The gap of a halide in r²SCAN+rVV10 is typically 25 to 35% too narrow, by our tests.", "With spin–orbit coupling a gap in r²SCAN+rVV10 is usually too narrow, so it needn't be nearer the real one than the gap without."], "structure": {"cell": {"a": 5.341, "b": 5.613, "c": 7.572}, "sites": [["I", "4a", 0.2092, 0.1071, 0.1677], ["O", "4a", 0.0696, 0.4479, 0.2567], ["O", "4a", 0.1031, 0.1682, 0.9488], ["F", "4a", 0.1313, 0.1793, 0.5808]], "relaxed_in": "r²SCAN+rVV10", "starting_structure": "a measured one from the Crystallography Open Database"}, "values": {"filled_shells": {"I 5p": {"electrons_per_atom": 2.1, "centre_eV": -5.18, "lower_mark_eV": -7.5, "upper_mark_eV": -1.5}, "O 2p": {"electrons_per_atom": 4.8, "centre_eV": -2.11, "lower_mark_eV": -5.8, "upper_mark_eV": -0.5}, "F 2p": {"electrons_per_atom": 5.5, "centre_eV": -3.46, "lower_mark_eV": -6.1, "upper_mark_eV": -1.8}}, "shares_within_0.3_eV_of_the_valence_band_top_percent": {"O 2p": 72, "I 5p": 9, "F 2p": 7, "the rest": 11}, "shares_within_0.3_eV_of_the_conduction_band_bottom_percent": {"I 5p": 63, "O 2p": 12, "F 2p": 12, "the rest": 13}, "shares_of_the_highest_filled_state_percent": {"O 2p": 74, "I 5p": 10, "F 2p": 6, "the rest": 11}, "shares_of_the_lowest_empty_state_percent": {"I 5p": 63, "O 2p": 13, "F 2p": 10, "the rest": 15}}, "ground_state": {"method": "r²SCAN+rVV10", "program": "our DFT code", "energy_above_hull_meV_per_atom": 0, "magnetic_order": "none"}, "notes_on_the_results": {"notes": ["The remaining notes are on the crystal's structure and ground state.", "An estimate puts this formula's other structure higher. It rests on a stored DFT result in our DFT code's r²SCAN, shifted by a fit to the scale of our DFT code's r²SCAN+rVV10. Only the shift depends on a structure that a learned potential relaxed."]}, "run_times": {"this_property": ["Our DFT code, r²SCAN+rVV10 single point with density of states (16 atoms, 100 k-points, 880-point k-mesh for the density of states): 39 s on 16 vCPUs (AMD EPYC)."]}}